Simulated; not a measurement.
{"formula": "BaB2Se6", "space_group": "Cmce", "property": "spin–orbit splittings at the band edges", "method": {"name": "r²SCAN with spin–orbit coupling", "program": "dft", "known_error": "In our tests on 11 semiconductors with no atom heavier than tellurium, r²SCAN's split-off energies were typically 5% under the measured ones (in Carrier and Wei, arXiv:cond-mat/0403409), while its gaps are usually too narrow, and its spin splittings have had only one test against measurement (Sakano et al., arXiv:1205.3005)."}, "notes": ["The bands, and so the gap, were made self-consistent with spin–orbit coupling, with no atom moved.", "The crystal has an inversion, which with time reversal keeps every level twofold, so no band's spins are split.", "Coordinates of k are in the reciprocal axes of the conventional cell.", "The remaining notes are on the crystal's structure and ground state.", "The gap in r²SCAN is typically 20 to 30% too narrow, by our tests."], "structure": {"cell": {"a": 11.398, "b": 7.715, "c": 10.515}, "sites": [["Ba", "4a", 0, 0, 0], ["B", "8d", 0.3867, 0, 0], ["Se", "8f", 0, 0.0993, 0.3634], ["Se", "16g", 0.208, 0.1853, 0.5921]], "relaxed_in": "r²SCAN", "starting_structure": "a measured one from the Crystallography Open Database"}, "values": {"r²SCAN_gap_without_the_coupling_eV": 2.05, "r²SCAN_gap_with_the_coupling_eV": 2.05, "valence_top_at": "zone-boundary point k = (1, 0, 0)", "conduction_bottom_at": "near k = (0.58, 0, 0)", "valence_spin_splitting_meV": 0, "valence_spin_splitting_coefficient_α_eV_Å": 0, "conduction_spin_splitting_meV": 0, "conduction_spin_splitting_coefficient_α_eV_Å": 0}, "ground_state": {"method": "r²SCAN", "program": "dft", "energy_above_hull_meV_per_atom": 4, "magnetic_order": "none"}, "notes_on_the_results": {"notes": ["Without the coupling, neither edge is a threefold level that lies clear of the other bands, so no split-off energy is given."]}, "run_times": {"this_property": ["r²SCAN+SOC single point with band energies (18 atoms, 24 k-points, with a search for the band edges over many further k-points): 26 s on 16 vCPUs (AMD EPYC)."]}}